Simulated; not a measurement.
{"formula": "Cs2OsCl5F", "space_group": "I4mm", "property": "electric field gradients and quadrupole couplings", "method": {"name": "r²SCAN+rVV10", "program": "dft", "known_error": "These runs use the DFT code's usual PAW data, as the ground state did."}, "notes": ["The gradients are for atoms at rest. Vzz is the tensor's principal value of largest size. A coupling is the size of eQVzz/h, for the isotope's tabulated quadrupole moment Q (Stone, IAEA, INDC(NDS)-0833, 2021). A site's number counts its element's sites in the structure's order.", "Spin–orbit coupling is left out, which can move the gradients at and beside Os. In our tests it moved some heavy elements' by next to nothing, and Bi's in Bi₂Se₃ by over half.", "We haven't compared a gradient at Os with measurement, so the known error doesn't cover it.", "The gradients are those of the magnetic state, whose order, uneven filling of the orbitals or slight distortion can give a site a gradient or an asymmetry that the structure's symmetry forbids. Where it makes a site's atoms differ, the largest is given. An NQR line leaves out the hyperfine field of that order, which would split it.", "The gradient at Os depends on how its open d shell is filled, which spin–orbit coupling, left out here, can change. In our tests on four salts of Fe with nearly degenerate d orbitals, the splittings were mostly 1.6 to 3 times too large.", "The remaining notes are on the crystal's structure and ground state.", "Without a U, the gap in r²SCAN+rVV10 of a compound with moments on an open d shell can be several times too narrow.", "With spin–orbit coupling a gap in r²SCAN+rVV10 is usually too narrow, so it needn't be nearer the real one than the gap without.", "The magnetic orders were compared without spin–orbit coupling, which is strong on Os, and can change which is lowest.", "r²SCAN+rVV10 can choose the wrong magnetic order, or give one to a crystal that really has none."], "caution": "Some of these results are doubtful; see the notes after them.", "structure": {"cell": {"a": 7.171, "c": 9.9}, "sites": [["Cs", "4b", 0, 0.5, 0], ["Os", "2a", 0, 0, 0.2459], ["Cl", "2a", 0, 0, 0.0132], ["Cl", "8c", 0.2325, 0.2325, 0.2509], ["F", "2a", 0, 0, 0.4396]], "relaxed_in": "r²SCAN+rVV10", "starting_structure": "a calculated one from the Alexandria database"}, "values": {"sites": {"Cs": {"Vzz_1e21_V_per_m2": -3.48, "asymmetry": 0.99, "isotope": "133Cs", "quadrupole_coupling_size_MHz": 0.289, "highest_NQR_line_MHz": 0.055}, "Os": {"Vzz_1e21_V_per_m2": 30.1, "asymmetry": 0.0, "Vzz_axis": "along c (towards a neighbouring F)", "isotope": "189Os", "quadrupole_coupling_size_MHz": 627, "highest_NQR_line_MHz": 313}, "Cl1": {"Vzz_1e21_V_per_m2": 15.2, "asymmetry": 0.0, "isotope": "35Cl", "quadrupole_coupling_size_MHz": 30.0, "highest_NQR_line_MHz": 15.0}, "Cl2": {"Vzz_1e21_V_per_m2": 17.8, "asymmetry": 0.33, "isotope": "35Cl", "quadrupole_coupling_size_MHz": 35.2, "highest_NQR_line_MHz": 17.9}, "F": {"Vzz_1e21_V_per_m2": 12.8, "asymmetry": 0.0}}}, "ground_state": {"method": "r²SCAN+rVV10", "program": "dft", "energy_above_hull_meV_per_atom": 5, "magnetic_order": "antiferromagnetic"}, "notes_on_the_results": {"notes": ["By Löwdin's projections in the DFT code, Os's d orbitals hold 6.22 electrons, and dxy + dx²−y² − (dxz + dyz)/2 − dz² is +0.78, with z along the axis of Vzz. These counts move charge from anions to cations, so they compare only between sites with like neighbours, and to about 0.03 electron. A positive imbalance makes Vzz more positive, but uneven p orbitals, which aren't counted, often outweigh it.", "Where the asymmetry is near 1, Vzz's sign and axis say little.", "The remaining notes are on the crystal's structure and ground state.", "By the formula's charges, its Os has four 5d electrons, and in an octahedron spin–orbit coupling usually leaves such an ion with no moment (J = 0). So the real crystal may well have no moments on Os, and no order of them. In our tests K₂OsBr₆ and Ba₂YIrO₆ kept their moments even with the coupling, though both are really non-magnetic (Warzanowski et al., doi:10.1103/PhysRevB.108.125120, 2023; and Hammerath et al., arXiv:1707.06027, 2017)."]}, "run_times": {"this_property": ["r²SCAN+rVV10 single point with electric field gradients (18 atoms, 72 k-points, spin-polarised): 93 s on 4 vCPUs (Intel Xeon).", "r²SCAN+rVV10 single point (18 atoms, 72 k-points, spin-polarised): 60 s on 16 vCPUs (Intel Xeon).", "Together these used 22 vCPU-minutes."]}}